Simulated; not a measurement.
{"formula": "Mg6CrS8", "space_group": "Fm-3m", "property": "electric field gradients and quadrupole couplings", "method": {"name": "r²SCAN", "program": "dft", "known_error": "In our tests on 74 crystals, none a known magnet or with a U, 83 quadrupole couplings lay typically 10% from the measured ones, but small ones can be far off, and in four salts with nearly degenerate d orbitals Fe's Mössbauer splittings were mostly 1.6 to 3 times too large."}, "notes": ["The gradients are for atoms at rest. Vzz is the tensor's principal value of largest size. A coupling is the size of eQVzz/h, for the isotope's tabulated quadrupole moment Q (Stone, IAEA, INDC(NDS)-0833, 2021). A site's number counts its element's sites in the structure's order.", "The gradients are those of the magnetic state, whose order, uneven filling of the orbitals or slight distortion can give a site a gradient or an asymmetry that the structure's symmetry forbids. Where it makes a site's atoms differ, the largest is given. An NQR line leaves out the hyperfine field of that order, which would split it.", "The remaining notes are on the crystal's structure and ground state.", "Without a U, r²SCAN can turn an insulating sulfide or selenide with moments into a metal, as r²SCAN did GaV₄S₈ in our tests, though most such metals had no gap in HSE06 either.", "r²SCAN can give a metal moments that are too large, or that the real one lacks, and can choose the wrong order."], "caution": "Some of these results are doubtful; see the notes after them.", "structure": {"cell": {"a": 10.315}, "sites": [["Mg", "24d", 0, 0.25, 0.25], ["Cr", "4a", 0, 0, 0], ["S", "8c", 0.25, 0.25, 0.25], ["S", "24e", 0.2359, 0, 0]], "relaxed_in": "r²SCAN", "starting_structure": "a calculated one from the Alexandria database"}, "values": {"sites": {"Mg": {"Vzz_1e21_V_per_m2": -0.12, "asymmetry": 0.12, "Vzz_axis": "along ⟨110⟩", "isotope": "25Mg", "quadrupole_coupling_size_MHz": 0.577, "highest_NQR_line_MHz": 0.173}, "Cr": {"Vzz_1e21_V_per_m2": 0.0}, "S1": {"Vzz_1e21_V_per_m2": 0.0}, "S2": {"Vzz_1e21_V_per_m2": 3.62, "asymmetry": 0.0, "isotope": "33S", "quadrupole_coupling_size_MHz": 6.07, "highest_NQR_line_MHz": 3.03}}}, "ground_state": {"method": "r²SCAN", "program": "dft", "energy_above_hull_meV_per_atom": 71, "magnetic_order": "ferromagnetic", "kind_of_order_is_decided_in_this_method": false}, "notes_on_the_results": {"notes": ["Among the atoms of Mg, Vzz lies along 6 different directions.", "At S2, a coarser mesh of k-points may change the gradient by up to a quarter, or by 0.04 × 10²¹ V/m² where it is small.", "The remaining notes are on the crystal's structure and ground state.", "The magnetic order is undecided, since the lowest states are too close to rank with confidence.", "The ground state's Fermi level lies about 0.2 eV below a gap of about 2.1 eV, with 1 hole between them for every 15 atoms."]}, "run_times": {"this_property": ["r²SCAN single point with electric field gradients, 2 runs (15 atoms, spin-polarised): 15 s (7×7×7 k-mesh) and 22 s (9×9×9 k-mesh) on 16 vCPUs (AMD EPYC)."]}}